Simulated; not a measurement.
{"formula": "Tl3Mg2NiF9", "space_group": "P-3m1", "property": "electric field gradients and quadrupole couplings", "method": {"name": "r²SCAN+U (U = 2.4 eV on Ni)", "program": "dft", "known_error": "In our tests on 74 crystals, none a known magnet or with a U, 83 quadrupole couplings lay typically 10% from the measured ones, but small ones can be far off, and in four salts with nearly degenerate d orbitals Fe's Mössbauer splittings were mostly 1.6 to 3 times too large."}, "notes": ["The gradients are for atoms at rest. Vzz is the tensor's principal value of largest size. A coupling is the size of eQVzz/h, for the isotope's tabulated quadrupole moment Q (Stone, IAEA, INDC(NDS)-0833, 2021). A site's number counts its element's sites in the structure's order.", "Spin–orbit coupling is left out, which can move the gradients at and beside Tl. In our tests it moved some heavy elements' by next to nothing, and Bi's in Bi₂Se₃ by over half.", "The gradients are those of the magnetic state, whose order, uneven filling of the orbitals or slight distortion can give a site a gradient or an asymmetry that the structure's symmetry forbids. Where it makes a site's atoms differ, the largest is given. An NQR line leaves out the hyperfine field of that order, which would split it.", "The remaining notes are on the crystal's structure and ground state.", "In our tests on five chlorides and bromides, the gap in r²SCAN with a U was up to 1.5 eV too narrow. We have tested no fluoride, whose gap may be several eV too narrow.", "r²SCAN+U can choose the wrong magnetic order, or give one to a crystal that really has none."], "caution": "The crystal's structure or ground state is in some doubt; see the notes after the results.", "structure": {"cell": {"a": 5.774, "c": 7.074}, "sites": [["Tl", "1a", 0, 0, 0], ["Tl", "2d", "1/3", "2/3", 0.3369], ["Mg", "2d", "1/3", "2/3", 0.8362], ["Ni", "1b", 0, 0, 0.5], ["F", "3e", 0.5, 0, 0], ["F", "6i", 0.1674, 0.8326, 0.6679]], "relaxed_in": "r²SCAN+U (U = 2.4 eV on Ni)", "starting_structure": "a calculated one from the Alexandria database"}, "values": {"sites": {"Tl1": {"Vzz_1e21_V_per_m2": -0.02, "asymmetry": 0.02}, "Tl2": {"Vzz_1e21_V_per_m2": 0.0}, "Mg": {"Vzz_1e21_V_per_m2": 0.013, "asymmetry": 0.04, "Vzz_axis": "along c", "isotope": "25Mg", "quadrupole_coupling_size_MHz": 0.065, "highest_NQR_line_MHz": 0.019}, "Ni": {"Vzz_1e21_V_per_m2": 0.0}, "F1": {"Vzz_1e21_V_per_m2": 4.85, "asymmetry": 0.02}, "F2": {"Vzz_1e21_V_per_m2": 7.59, "asymmetry": 0.01}}}, "ground_state": {"method": "r²SCAN+U", "program": "dft", "energy_above_hull_meV_per_atom": 2, "magnetic_order": "antiferromagnetic", "kind_of_order_is_decided_in_this_method": false}, "notes_on_the_results": {"notes": ["At Tl2 and Ni, Vzz is under 0.005 in size, and is counted as zero.", "We haven't compared a gradient at Tl1 with measurement, so the known error doesn't cover it.", "The remaining notes are on the crystal's structure and ground state.", "The magnetic order is undecided, since the lowest states are too close to rank with confidence.", "The gap depends on the order: in r²SCAN+U and on the same k-points, another state, with a net moment of 2.0 μB per formula unit, has a gap that is 0.12 eV narrower."]}, "run_times": {"this_property": ["r²SCAN+U single point with electric field gradients (30 atoms, 144 k-points, spin-polarised): 95 s on 16 vCPUs (Intel Xeon)."]}}